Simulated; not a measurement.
{"formula": "Cs2Cu2NbTe4", "space_group": "C222", "property": "magnetic ground state among collinear orders", "method": {"name": "r²SCAN+rVV10", "program": "dft", "known_error": "On metals with no moment on V to Ni or in an f shell in our tests, it told rightly whether a magnet has a net moment or is an antiferromagnet in 4 of 7, gave moments to 7 of 18 that have no magnetic order, and made weak magnets' moments several times too large. Its competing phases and elements may have used any of our builds. Put on one zero, their energies agreed within 0.13 meV per atom in nine of ten, but about one magnetic run in fifty ended in another state."}, "notes": ["The moments are spins alone, and a site's is that within a sphere whose radius is about 0.4 of its atom's shortest bond.", "The values with spin–orbit coupling rest on a further run, with no atom moved and the spins started along c. All the others leave it out.", "r²SCAN+rVV10 can give a metal moments that are too large, or that the real one lacks, and can choose the wrong order."], "caution": "Some of these results are doubtful; see the notes after them.", "values": {"magnetic_order": "antiferromagnetic", "kind_of_order_is_decided_in_this_method": true, "net_moment_μB_per_formula_unit": 0.0, "site_moments_μB": {"Nb": [0.59, -0.59]}, "with_spin_orbit": {"sizes_of_spin_moments_μB": {"Nb": 0.59}}, "without_it_on_the_same_k_points": {"sizes_of_spin_moments_μB": {"Nb": 0.59}}, "list_of_orders": [{"order": "the ground state's order (spins opposed in all of the Nb–Nb pairs at 6.14 Å and half at 8.27 Å)", "energy_meV_per_magnetic_atom": -9.2}, {"order": "spins opposed in half of the Nb–Nb pairs at 6.14 Å and half at 8.27 Å", "energy_meV_per_magnetic_atom": -4.8}, {"order": "spins opposed in half of the Nb–Nb pairs at 6.14 Å and none at 8.27 Å", "energy_meV_per_magnetic_atom": -3.4}, {"order": "parallel spins", "energy_meV_per_magnetic_atom": 0}]}, "structure": {"cell": {"a": 6.141, "b": 15.356, "c": 6.133}, "sites": [["Cs", "4k", 0.25, 0.25, 0.247], ["Cu", "2a", 0, 0, 0], ["Cu", "2c", 0.5, 0, 0.5], ["Nb", "2b", 0, 0.5, 0], ["Te", "8l", 0.2435, 0.0964, 0.7431]], "relaxed_in": "r²SCAN+rVV10", "starting_structure": "a calculated one, made by putting other elements into a structure from the Materials Project or the Crystallography Open Database and relaxing it with the learned potential PET-OMat"}, "ground_state": {"method": "r²SCAN+rVV10", "program": "dft", "energy_above_hull_meV_per_atom": 63}, "notes_on_the_results": {"notes": ["By their coarse meshes of k-points, the list's energies can be several meV off.", "Spins are opposed in all of the Nb–Nb pairs at 6.14 Å and in half at 8.27 Å. The spins form alternating (111) layers, 4.2 Å apart. With its spins parallel, the net moment is 0.98 μB per formula unit, which counts the spin outside the spheres too.", "This is the lowest state found from seven collinear starts. The list's distances and energies, per Nb, are from rougher runs with fewer k-points, on the structure relaxed from parallel spins. With the full k-points, and relaxed only where that promised a gain, this state lies 10.7 meV per Nb below parallel spins. Relaxing this order promised next to no gain, so its structure is the one to which the parallel start relaxed. The list leaves out further states, from +1.1 up."]}}